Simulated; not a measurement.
{"material": "AlN with In on 16.7% of the cation sites, as a (0001) film at 0% biaxial strain", "series": ["AlN with 8 X on cation sites, in a cell of 48 formula units, as a film at 0% strain: the element X changes", "AlN with n In on cation sites, in a cell of 48 formula units, as a film at 0% strain: the number n changes", "AlN with 8 In on cation sites, in a cell of 48 formula units, as a film: the strain changes"], "method": "Plane-wave PAW DFT in our DFT code, with static nuclei, in a neutral periodic cell of 48 formula units, Al40In8N48. Structures were searched with the learned potential PET-MAD, which also proposed the steps, and relaxed on r²SCAN+rVV10's forces at the k-point (¼, ¼, ¼). Values in r²SCAN, PBEsol and LDA are each relaxed again in that functional, on its own lattice, and HSE06's are single points on the r²SCAN+rVV10 structures. Energies, gaps and charges are taken on four k-points that include Γ, after a search for lower electronic states, which also tries spin in the main method, and in the others if the gap is narrow. A gap is between the last filled and the first empty level there, a defect's included. The smooth cutoff is centred at 570 eV, or 510 eV in HSE06. The film is a bulk cell with no surfaces, whose plane is held at this strain from the same composition's stress-free wurtzite phase (positive is tensile). Its height is free. The cations are in one fixed quasi-random arrangement. Coordinations are Hoppe's effective ones, with their weighted bond lengths. The layered structure is the wurtzite's own cell, relaxed with each column's mean buckling held at zero, so it needn't be a minimum. Two cells' levels are lined up by the mean electrostatic potential at their N atoms. There is no vibrational, surface or interface energy.", "known_errors": ["The checks against measurements give mean differences, for r²SCAN+rVV10 unless another method is named. Our marks were set beforehand. A value's is in brackets, and changes between compositions or stresses have to be within 50% of their size, with 80% going the right way.", "The lattice constant a, against AlScN and GaScN films: 0.8% off on 13 values (mark 1%); the changes are 31% off; 9 of 9 go the right way. This met our marks.", "The ratio c/a, against AlScN, AlBN, GaScN and ZnMgO films: 0.9% off on 20 values (mark 1.5%); the changes are 33% off; 12 of 12 go the right way. This met our marks.", "The HSE06 gap, against AlScN, AlBN, AlYN and ZnMgO films: 12% off on 13 values (mark 10%); the changes are 39% off; 7 of 8 go the right way. This missed our marks.", "The dopant's share past which rock salt is lower than wurtzite, against where it first appears in films: 33% off on 4 values (mark 25%). This missed our marks. It's 49% against 35 to 40% in AlScN, 37% against 58% in ZnMgO, and 19% against 30% in AlCrN.", "Other dopants weren't checked, nor the effects of vacancies or strain.", "VASP's r²SCAN+rVV10 differs by 1% on 7 energies (of 339 meV per formula unit on average).", "In undoped crystals, on 33 energies (of 350 meV per formula unit on average), the differences from the RPA are 3% for r²SCAN+rVV10, 5% for r²SCAN, 9% for PBEsol, 6% for LDA and 4% for HSE06.", "A doped cell's stress-free phases are searched twice, the second time harder. So a lower form may remain.", "Another quasi-random arrangement of the dopants changed 36 energies between phases by 5% on average, and 27 meV per formula unit at most."], "energy_over_the_wurtzite_phase_meV_per_formula_unit": {"layered hexagonal (held flat)": {"r²SCAN+rVV10": 508.9, "r²SCAN": 509.8, "PBEsol": 474.0, "LDA": 489.6, "HSE06": 503.7, "methods_agree_on_the_sign": "yes"}}, "lowest_of_these": {"r²SCAN+rVV10": "wurtzite", "r²SCAN": "wurtzite", "PBEsol": "wurtzite", "LDA": "wurtzite", "HSE06": "wurtzite"}, "changes": {"from": "AlN with In on 16.7% of the cation sites, stress-free", "the layered hexagonal (held flat) phase's energy over the wurtzite phase's, in meV per formula unit": {"r²SCAN+rVV10": 196.6, "r²SCAN": 188.0, "PBEsol": 194.7, "LDA": 206.5, "HSE06": 191.1, "methods_agree_on_the_sign": "yes"}, "the wurtzite phase's gap, in eV": {"r²SCAN+rVV10": 0.0, "r²SCAN": 0.0, "PBEsol": 0.0, "LDA": 0.0, "HSE06": 0.0, "methods_agree_on_the_sign": "too close to tell"}, "the wurtzite phase's last filled and first empty levels, in eV": {"HSE06": [0.0, 0.0]}}, "phases": {"wurtzite": {"search": "PET-MAD relaxed 17 starts, of which 17 kept this phase, and r²SCAN+rVV10 refined 1.", "r²SCAN+rVV10": {"a_A": 3.172, "c_A": 5.101, "c_over_a": 1.608, "mean_u": 0.3806, "least_and_most_buckling_of_a_column_A": [0.4, 0.69], "volume_per_cation_site_A3": 22.22, "by_element": {"Al": {"coordination": 4.0, "bond_A": 1.9, "bader_charge_e": 2.5}, "In": {"coordination": 4.0, "bond_A": 2.115, "bader_charge_e": 1.55}, "N": {"coordination": 3.8, "bond_A": 1.918, "bader_charge_e": -2.34}}, "mean_stress_in_the_plane_GPa": -0.1}, "r²SCAN": {"a_A": 3.177, "c_A": 5.108}, "PBEsol": {"a_A": 3.179, "c_A": 5.112}, "LDA": {"a_A": 3.153, "c_A": 5.073}, "gap_eV": {"r²SCAN+rVV10": 3.42, "r²SCAN": 3.42, "PBEsol": 2.84, "LDA": 3.05, "HSE06": 4.2}}, "layered hexagonal (held flat)": {"r²SCAN+rVV10": {"a_A": 3.172, "c_A": 4.659, "c_over_a": 1.469, "mean_u": 0.5, "least_and_most_buckling_of_a_column_A": [0.0, 0.0], "volume_per_cation_site_A3": 20.3, "by_element": {"Al": {"coordination": 3.3, "bond_A": 1.816, "bader_charge_e": 2.52}, "In": {"coordination": 3.8, "bond_A": 2.048, "bader_charge_e": 1.64}, "N": {"coordination": 3.2, "bond_A": 1.834, "bader_charge_e": -2.37}}, "mean_stress_in_the_plane_GPa": -29.6}, "r²SCAN": {"a_A": 3.177, "c_A": 4.688}, "PBEsol": {"a_A": 3.179, "c_A": 4.658}, "LDA": {"a_A": 3.153, "c_A": 4.605}, "gap_eV": {"r²SCAN+rVV10": 2.94, "r²SCAN": 2.93, "PBEsol": 2.37, "LDA": 2.61, "HSE06": 3.68}, "last_filled_and_first_empty_levels'_shifts_from_the_wurtzite_phase_eV": {"HSE06": [1.1, 0.57]}}}, "r²SCAN+rVV10_structure_of_the_wurtzite_phase": {"cell_A": [[9.516, 0.0, 0.0], [0.0, 10.988, 0.0], [0.0, 0.0, 10.202]], "fractional_positions": {"Al": "0.0019 0.0006 0.9991; 0.1641 0.2480 0.9989; 0.9993 0.1630 0.2479; 0.1619 0.4109 0.2464; 0.9955 0.0006 0.4992; 0.1602 0.2500 0.4983; 0.9987 0.1660 0.7489; 0.1592 0.4107 0.7542; 0.0034 0.5020 0.9957; 0.1613 0.7526 0.0015; 0.0022 0.6711 0.2489; 0.1611 0.9212 0.2455; 0.9973 0.5004 0.5048; 0.1569 0.7552 0.5003; 0.9973 0.6673 0.7498; 0.1595 0.9206 0.7542; 0.3298 0.9997 0.9995; 0.4995 0.2498 0.0040; 0.3305 0.1695 0.2452; 0.5025 0.4067 0.2472; 0.5041 0.2463 0.4947; 0.3304 0.1637 0.7528; 0.3295 0.4943 0.0071; 0.4995 0.7511 0.9977; 0.5009 0.9235 0.2520; 0.5073 0.7546 0.5071; 0.5016 0.9201 0.7510; 0.8345 0.2511 0.9947; 0.6691 0.1634 0.2537; 0.6728 0.9989 0.4999; 0.8343 0.2484 0.5043; 0.6685 0.1645 0.7452; 0.8379 0.4172 0.7508; 0.6665 0.5004 0.9970; 0.8399 0.7493 0.9958; 0.8390 0.9183 0.2532; 0.6726 0.4996 0.5073; 0.8360 0.7497 0.5048; 0.6738 0.6711 0.7512; 0.8380 0.9161 0.7459", "In": "0.3305 0.0017 0.4985; 0.5033 0.4080 0.7528; 0.3309 0.6694 0.2461; 0.3311 0.4960 0.4918; 0.3291 0.6724 0.7531; 0.6690 0.0005 0.9996; 0.8382 0.4138 0.2507; 0.6696 0.6709 0.2516", "N": "0.9986 0.0024 0.1866; 0.1616 0.2471 0.1860; 0.9968 0.1648 0.4383; 0.1435 0.4088 0.4312; 0.9990 0.0037 0.6870; 0.1646 0.2469 0.6889; 0.9995 0.1657 0.9366; 0.1650 0.4129 0.9414; 0.0164 0.5109 0.1810; 0.1508 0.7621 0.1844; 0.9979 0.6641 0.4389; 0.1474 0.9131 0.4305; 0.0016 0.5007 0.6928; 0.1462 0.7625 0.6857; 0.0025 0.6654 0.9357; 0.1651 0.9176 0.9414; 0.3315 0.0029 0.1918; 0.5030 0.2419 0.1907; 0.3306 0.1856 0.4307; 0.5217 0.4092 0.4354; 0.3295 0.9977 0.7068; 0.4981 0.2279 0.6795; 0.3331 0.1676 0.9421; 0.4976 0.4161 0.9588; 0.3327 0.4803 0.1947; 0.5017 0.7710 0.1779; 0.3332 0.6873 0.4571; 0.5164 0.9123 0.4369; 0.3161 0.4902 0.6969; 0.5167 0.7592 0.6910; 0.3299 0.6635 0.9646; 0.4846 0.9112 0.9340; 0.6706 0.9994 0.2076; 0.8333 0.2327 0.1810; 0.6713 0.1647 0.4415; 0.8344 0.4149 0.4592; 0.6708 0.9990 0.6910; 0.8339 0.2504 0.6916; 0.6650 0.1835 0.9302; 0.8360 0.4185 0.9406; 0.6532 0.4931 0.1789; 0.8499 0.7598 0.1820; 0.6690 0.6652 0.4593; 0.8351 0.9137 0.4422; 0.6818 0.5078 0.6922; 0.8365 0.7513 0.6908; 0.6684 0.6683 0.9404; 0.8507 0.9097 0.9308"}}, "run_times": ["one phase's search with PET-MAD, and its r²SCAN+rVV10 relaxations in our DFT code (96 atoms): 136 s on 4 vCPUs (AMD EPYC).", "one phase's search with PET-MAD, and its r²SCAN+rVV10 relaxations in our DFT code (96 atoms): 100 s on 8 vCPUs (AMD EPYC).", "one phase's r²SCAN+rVV10 relaxations in our DFT code as a clamped film, with starts and steps from PET-MAD (96 atoms): 148 s on 8 vCPUs (AMD EPYC).", "one route's r²SCAN+rVV10 relaxations and elastic bands in our DFT code, with starts and steps from PET-MAD (96 atoms): 1,563 s on 8 vCPUs (Intel Xeon).", "r²SCAN+rVV10 single points in our DFT code, with a search for lower electronic states and Bader charges (96 atoms): 286 s on 8 vCPUs (Intel Xeon).", "the phases, bands and saddle relaxed again in r²SCAN, in our DFT code, with steps from PET-MAD (96 atoms): 362 s on 8 vCPUs (Intel Xeon).", "r²SCAN single points in our DFT code, with a search for lower electronic states (96 atoms): 53 s on 8 vCPUs (Intel Xeon).", "the phases, bands and saddle relaxed again in PBEsol, in our DFT code, with steps from PET-MAD (96 atoms): 306 s on 8 vCPUs (Intel Xeon).", "PBEsol single points in our DFT code, with a search for lower electronic states (96 atoms): 50 s on 8 vCPUs (Intel Xeon).", "the phases, bands and saddle relaxed again in LDA, in our DFT code, with steps from PET-MAD (96 atoms): 799 s on 8 vCPUs (Intel Xeon).", "LDA single points in our DFT code, with a search for lower electronic states (96 atoms): 40 s on 8 vCPUs (Intel Xeon).", "HSE06 single points in our DFT code, with a search for lower electronic states (96 atoms): 387 s on 16 vCPUs (AMD EPYC)."]}